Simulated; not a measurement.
{"formula": "PtZnAl2", "space_group": "Cmcm", "property": "plasma frequency and Fermi velocity", "method": {"name": "r²SCAN", "program": "The DFT code and BoltzTraP2 26.3.1", "known_error": "In our tests on 28 metals, its plasma frequencies missed the measured ones by 13% in the median and were mostly too high, most of all in the magnets Fe and FeSn, at 1.7 and 2.6 times the measured."}, "notes": ["BoltzTraP2 interpolated the bands from 736 irreducible k-points. The sums over the Fermi surface are at 300 K, without spin–orbit coupling. The plasma frequency is Drude's, unscreened. All electrons are taken to have one mean free path λ, which isn't calculated. Correlations that make electrons heavier are left out."], "values": {"plasma_frequency_eV": 5.36, "rms_fermi_velocity_1e5_m_per_s": 8.91, "resistivity_times_mean_free_path_1e-16_ohm_m2": 16.2, "lowest_plasma_frequency_eV": 4.83, "highest_plasma_frequency_eV": 6.11, "resistivity_times_mean_free_path_along_best_axis_1e-16_ohm_m2": 13.3, "resistivity_times_mean_free_path_along_worst_axis_1e-16_ohm_m2": 19.2}, "structure": {"cell": {"a": 3.244, "b": 9.488, "c": 8.109}, "sites": [["Pt", "4c", 0, 0.2383, 0.25], ["Zn", "4c", 0, 0.9604, 0.25], ["Al", "8f", 0, 0.3641, 0.5377]], "relaxed_in": "r²SCAN", "starting_structure": "a calculated one from the Alexandria database"}, "ground_state": {"method": "r²SCAN", "program": "dft", "energy_above_hull_meV_per_atom": 126, "magnetic_order": "none"}, "notes_on_the_results": {"notes": ["The plasma frequency is 6.11 eV along c, 5.04 along a and 4.83 along b, with a root mean square of 5.36. On their own k-mesh, these sums have 0.22 states per eV and atom at the Fermi level.", "The resistivity times λ is 13.3 × 10⁻¹⁶ Ω m² along c, 17.2 along a and 19.2 along b, with a harmonic mean of 16.2."]}, "run_times": {"this_property": ["r²SCAN single point with band energies (8 atoms, 432 k-points, bands at 114 k-points): 32 s on 4 vCPUs (Intel Xeon).", "r²SCAN single point with band energies, 4 runs (8 atoms, 432 k-points): from 5 s (bands at 276 k-points) to 12 s (bands at 736 k-points) on 16 vCPUs, summing to 31 s.", "BoltzTraP2, band interpolation and Boltzmann transport, 3 runs (8 atoms, 4 bands): from 9 s (114 irreducible k-points) to 11 s (276 irreducible k-points) on 4 vCPUs (AMD EPYC), summing to 30 s.", "Together these used 12 vCPU-minutes."]}}